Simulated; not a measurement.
{"formula": "ScZr2Co2", "space_group": "P4/mbm", "property": "altermagnetism and spin splitting", "method": {"name": "r²SCAN", "program": "The DFT code and BoltzTraP2 26.3.1", "known_error": "Its classing of a given order agreed with a second analysis for all 137 antiferromagnets in our tests, and r²SCAN overstated the largest splitting by 40% in the one metal that we set against photoemission (Yang et al., arXiv:2405.12575)."}, "notes": ["The remaining notes are on the crystal's structure and ground state.", "r²SCAN puts the magnetic metals Cr, Fe and Co too low in energy beside many of their compounds, so one that has been made can seem unstable, most of all where that element is among its competing phases.", "r²SCAN can give a metal moments that are too large, or that the real one lacks, and can choose the wrong order."], "values": {"is_altermagnet": true, "largest_spin_moment_within_a_sphere_μB": 1.22, "wave_type": "d", "mean_splitting_in_the_top_1_eV_of_filled_states_eV": 0.045, "mean_splitting_in_the_bottom_1_eV_of_empty_states_eV": 0.049, "largest_splitting_in_those_filled_states_eV": 0.328, "largest_spin_polarisation_of_a_current_percent": 24, "is_clearly_below_other_sorts_of_order": null, "best_other_order_less_best_altermagnet_meV_per_magnetic_atom": 31}, "structure": {"cell": {"a": 7.36, "c": 3.277}, "sites": [["Sc", "2a", 0, 0, 0], ["Zr", "4h", 0.1617, 0.6617, 0.5], ["Co", "4g", 0.3687, 0.8687, 0]], "relaxed_in": "r²SCAN", "starting_structure": "a calculated one from the Alexandria database"}, "ground_state": {"method": "r²SCAN", "program": "dft", "energy_above_hull_meV_per_atom": 128, "magnetic_order": "antiferromagnetic"}, "notes_on_the_results": {"notes": ["In the calculated order, spins are parallel out to 3.28 Å, and opposed in all of the Co–Co pairs at 4.07 Å and in none at 4.27 Å. The real crystal's pattern can be another.", "It is an altermagnet, of d-wave type. No translation or inversion takes one spin's atoms to the other's, but a fourfold rotation does. So the two spins' bands are split, with a sign that changes across two surfaces through Γ. Of the orders that were searched, the best that isn't an altermagnet lies 31 meV per Co higher. That compares the best order of each sort on the structure and k-points of the search's rougher runs, and so leaves out what each gains by relaxing. An order that alternates from cell to cell is no altermagnet. For each of the 5 distinct ways to double the cell, the one that is most like this order was also run, with no atom moved from this order's own relaxed structure. The lowest of those, which alternates across the (110) planes, lies 36 meV per Co higher. The energy that is given for the best other order counts the lowest of the doubled cells too.", "The splittings leave out spin–orbit coupling, and are between each band and the same band of the other spin at its k-point. A mean splitting is over a mesh of 1,009 k-points that is skewed to keep off the planes where symmetry allows no splitting. The largest splitting found in the top 1 eV of the filled states is 0.33 eV, between −0.36 and −0.03 eV from the Fermi level, at a point near k = (0.36, 0.35, 0.46). Bands are paired in order of energy, which understates a splitting where they cross. By BoltzTraP2, at 300 K and with one relaxation time for both spins, a current is polarised by up to 24%, one way along [1 1 0] and the other way along [1 −1 0]. Here k is in the reciprocal axes of the conventional cell."]}, "run_times": {"this_property": ["r²SCAN single point with band energies (10 atoms, 500 k-points, bands at 504 k-points, spin-polarised): 33 s on 16 vCPUs (AMD EPYC).", "BoltzTraP2, band interpolation and Boltzmann transport for one spin (10 atoms, 9 bands, 208 irreducible k-points): 2 s on 16 vCPUs (AMD EPYC).", "r²SCAN single point, 6 runs (spin-polarised): from 26 s (10 atoms, 320 k-points) to 79 s (20 atoms, 160 k-points) on 16 vCPUs, summing to 5.2 min.", "Together these used 92 vCPU-minutes."]}}